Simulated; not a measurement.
{"formula": "C24H36N2O6", "space_group": "P-1", "property": "band gap", "method": {"name": "HSE06, without phonons or spin–orbit coupling, but for the values that name the coupling", "program": "dft", "known_error": ""}, "notes": ["Coordinates of k are in the reciprocal axes of the conventional cell."], "structure": {"cell": {"a": 7.156, "b": 7.995, "c": 9.695, "alpha": 97.84, "beta": 89.23, "gamma": 93.28}, "sites": [["C", "2i", 0.0058, 0.0355, 0.4311], ["C", "2i", 0.1483, 0.0392, 0.6697], ["C", "2i", 0.1335, 0.9616, 0.8037], ["C", "2i", 0.2537, 0.5296, 0.6523], ["C", "2i", 0.3071, 0.5256, 0.789], ["C", "2i", 0.2885, 0.6383, 0.4265], ["C", "2i", 0.2779, 0.7502, 0.1995], ["C", "2i", 0.3513, 0.6343, 0.568], ["C", "2i", 0.3535, 0.7463, 0.3405], ["C", "2i", 0.4617, 0.6248, 0.8435], ["C", "2i", 0.437, 0.2731, 0.2399], ["C", "2i", 0.508, 0.7322, 0.6245], ["H", "2i", -0.0103, 0.324, 0.9758], ["H", "2i", -0.0037, 0.9808, 0.8519], ["H", "2i", 0.0019, 0.8266, 0.5497], ["H", "2i", 0.1397, 0.1767, 0.6916], ["H", "2i", 0.1423, 0.0108, 0.3821], ["H", "2i", 0.1257, 0.417, 0.0906], ["H", "2i", 0.1334, 0.4514, 0.61], ["H", "2i", 0.1499, 0.8259, 0.7845], ["H", "2i", 0.1774, 0.5459, 0.388], ["H", "2i", 0.2273, 0.4462, 0.8533], ["H", "2i", 0.2311, 0.1525, 0.9575], ["H", "2i", 0.2847, 0.0139, 0.621], ["H", "2i", 0.2885, 0.9587, 0.9856], ["H", "2i", 0.314, 0.198, 0.1997], ["H", "2i", 0.408, 0.0565, 0.8666], ["H", "2i", 0.4101, 0.1891, 0.4394], ["H", "2i", 0.4631, 0.8424, 0.3727], ["H", "2i", 0.5036, 0.6223, 0.9501], ["O", "2i", 0.0926, 0.3061, 0.0387], ["O", "2i", 0.1506, 0.6424, 0.1532], ["O", "2i", 0.3452, 0.8683, 0.1348], ["N", "2i", 0.2756, 0.0368, 0.9086]], "relaxed_in": "r²SCAN+rVV10", "starting_structure": "a measured one from the Crystallography Open Database"}, "values": {"band_gap_eV": 3.75, "gap_type": "direct", "valence_top_at": "zone-boundary point k = (0.5, −0.5, 0.5)", "conduction_bottom_at": "zone-boundary point k = (0.5, −0.5, 0.5)", "least_direct_gap_eV": 3.75, "band_gap_with_spin_orbit_eV": 3.75}, "ground_state": {"method": "r²SCAN+rVV10", "program": "dft", "energy_above_hull_meV_per_atom": 111, "band_gap_eV": 3.03, "magnetic_order": "none"}, "notes_on_the_results": {"notes": ["Spin–orbit coupling doesn't change the gap in r²SCAN on this structure, and so is taken not to change HSE06's.", "The remaining notes are on the crystal's structure and ground state.", "Its volume ends 8% smaller than in the measured structure from which it began. The calculation leaves out thermal and zero-point expansion."]}, "run_times": {"this_property": ["HSE06 single point with band energies (68 atoms, 12 k-points, bands at 6 k-points): 24 s on 16 vCPUs (Intel Xeon).", "r²SCAN single point, 2 runs (68 atoms): 14 s (24 k-points) and 22 s (72 k-points) on 16 vCPUs (Intel Xeon).", "r²SCAN single point with band energies, 2 runs (68 atoms, 24 k-points): 13 s (bands at 17 k-points) and 14 s (bands at 82 k-points) on 16 vCPUs.", "r²SCAN+SOC single point with band energies (68 atoms, 24 k-points, with a search for the band edges over many further k-points): 27 s on 16 vCPUs (Intel Xeon).", "Together these used 30 vCPU-minutes.", "Of these, the runs added for a study of the band edges with spin–orbit coupling (methods run: r²SCAN, r²SCAN+SOC) used 24 vCPU-minutes.", "A calculation may also rest on runs that weren't added for it."]}}